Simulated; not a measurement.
{"formula": "Y6As2PSe3", "space_group": "C2/m", "property": "orbital make-up of the electronic states", "method": {"name": "r²SCAN, with Löwdin's projections of the states", "program": "our DFT code", "known_error": "In our tests on 61 crystals, our DFT code and VASP agreed within 0.05 eV on a centre and 1 point on a share nine times in ten, but another choice of orbitals often changes a share by 10 to 60% of itself, and typically moves a centre by 0.1 eV, or by 0.3 for an early metal's d and 0.7 for a metal's p."}, "notes": ["Our DFT code projects the states on free atoms' orbitals, made orthogonal by Löwdin's method, and our own script averages over energy, so counts and shares are approximate.", "A shell's centre is the mean energy of the middle 80% of its filled states, over all its element's atoms, and its marks are the means around their 10% and 90% points. Its count includes its share of the bonds, so a formally empty shell has one too.", "Energies are from the Fermi level, and states are counted down to −17 eV. A shell may have gaps between its marks, so its centre is a mean and needn't be a level. Weight in a distant band can pull a mark far out, and the centre too.", "Densities of states are of both spins, and are converged to about 5%, except beside narrow peaks and in dips. Those at the Fermi level are averaged over about 0.1 eV, so beside a steep edge they take in its tail.", "The rest of the states lies in shells that aren't named, such as most elements' outer s, or in no orbital, as between the atoms. Most metals' empty p shells aren't projected on, so their neighbours' counts and shares take in part of that weight.", "The d shell of Y is wide enough to take in part of the neighbours' states, so its weight in the filled states and at the Fermi level can be too high.", "These states are calculated without spin–orbit coupling, which would split Se 4p."], "structure": {"cell": {"a": 17.849, "b": 4.069, "c": 8.192, "beta": 103.72}, "sites": [["Y", "4i", 0.1598, 0, 0.0869], ["Y", "4i", 0.1688, 0, 0.5758], ["Y", "4i", 0.4979, 0, 0.7659], ["As", "4i", 0.3333, 0, 0.667], ["P", "2a", 0, 0, 0], ["Se", "2c", 0, 0, 0.5], ["Se", "4i", 0.3322, 0, 0.1667]], "relaxed_in": "r²SCAN", "starting_structure": "a calculated one from the Alexandria database"}, "values": {"filled_shells": {"Y 4d": {"electrons_per_atom": 2.0, "centre_eV": null, "lower_mark_eV": null, "upper_mark_eV": -0.4}, "As 4s": {"electrons_per_atom": 1.5, "centre_eV": -11.49, "lower_mark_eV": -11.7, "upper_mark_eV": -11.0}, "As 4p": {"electrons_per_atom": 4.0, "centre_eV": -3.33, "lower_mark_eV": -4.7, "upper_mark_eV": -2.6}, "P 3p": {"electrons_per_atom": 4.0, "centre_eV": -3.5, "lower_mark_eV": -4.7, "upper_mark_eV": -2.8}, "Se 4p": {"electrons_per_atom": 4.7, "centre_eV": -4.82, "lower_mark_eV": -5.8, "upper_mark_eV": -3.5}}, "states_at_the_fermi_level_per_eV_per_atom": 0.33, "mean_states_per_eV_per_atom_in_ranges_from_the_fermi_level": {"−1.5 to 0 eV": 0.17, "−0.3 to 0 eV": 0.31, "0 to 0.3 eV": 0.32, "0 to 1.5 eV": 0.49}, "shares_at_the_fermi_level_percent": {"Y 4d": 84, "Se 4p": 6, "As 4p": 4, "P 3p": 1, "the rest": 5}, "states_at_the_fermi_level_per_eV_per_atom_of_its_element": {"Y 4d": 0.56, "As 4s": 0.004, "As 4p": 0.075, "P 3p": 0.052, "Se 4p": 0.074}}, "ground_state": {"method": "r²SCAN", "program": "our DFT code", "energy_above_hull_meV_per_atom": 0, "magnetic_order": "none"}, "notes_on_the_results": {"notes": ["Part of Y 4d lies far down, among the s bands, which pull its lower mark down to −9.9 eV, and can pull its centre too, which comes out at −3.76 eV, so neither is given as a value.", "Within 1.5 eV of the Fermi level the density of states, per eV and atom and averaged over about 0.1 eV, is highest (0.77) at the upper end of that range. Within 1.5 eV of the Fermi level it is lowest (0.012) at the lower end of that range."]}, "run_times": {"this_property": ["Our DFT code, r²SCAN single point with density of states (12 atoms, 405 k-points, 2,601-point k-mesh for the density of states): 94 s on 16 vCPUs (AMD EPYC)."]}}